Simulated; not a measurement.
{"fragment": "Ni(CH2CHCH2)", "formula": "NiC3H5", "covered_by": "Si*, 9 in the cell, or 7.8 a nm²", "face": "NiSi₂(111)", "about": "Part of a network of reactions for the thermal atomic layer deposition of NiSi2 on itself. The slab was cut from the crystal at rev-vdW-DF2's lattice (a = 5.437 Å), and is 10.9 Å thick, with its lowest 50% of atoms held and Si outermost. In rev-vdW-DF2 it had the lowest surface energy of 18 endings of 9 low-index faces that aren't polar, each in its smallest cell, at chemical potentials midway between those of the film's equilibria with its two neighbouring solids. In rev-vdW-DF2's tests of this slab with Cl, CO and an adatom, a finer k-mesh than the energies' moved an energy of adsorption by up to 0.02 eV (2.5%), a wider cell (where the site was the same) by 0.009 eV (1.1%), and more held layers by 0.01 eV (1.2%), where the percentages are of those energies' mean size.", "method": "Plane-wave PAW DFT in our DFT code. rev-vdW-DF2 made the structures and vibrations, from starts that learned potentials proposed, and r²SCAN+rVV10, optB88-vdW and RPBE are single points on those structures. optB88-vdW is close kin to rev-vdW-DF2, so their agreement shows little. RPBE has no dispersion, so it binds large fragments too weakly, to the slab and to each other. A star marks what is adsorbed. Energies are electronic, with no zero-point energy unless they say so. PET-MAD ran with D3 dispersion. The slab is Ni36Si72, with its lowest 54 atoms held, in a cell of 1.15 nm² by 30 Å, with a dipole correction. Its k-mesh is 2×2 shifted for structures and 3×3 shifted for energies, which are extrapolated from a Gaussian smearing of 0.2 eV. Each energy had a search for lower electronic states. rev-vdW-DF2's also tested for a magnet, and the other methods have spin only where it found one. In a bond or a structure the slab's atoms are marked (s) and the layer's (l), and z is from the slab's highest atom under the layer alone. Atoms count as bonded within 1.22 times the sum of their covalent radii plus 0.1 Å, and hollows of different stacking aren't told apart. Wavenumbers are with the slab held still, so by the reduced mass the stretch of a bond to one of its atoms is too low, by up to about half where that atom is much the lighter. The layer is held still too, so the stretch of a heavy atom's bond to one of its light atoms can be several times too low. The layer serves as the surface. Its atoms stay near their places in the lowest arrangement found in which all touch the slab, and none of the slab's moves by over about 1.8 Å. Each energy is taken against that layer alone. Whatever the equation names is added to the whole layer. Whether such a layer would form, or last at a process's temperature, isn't tested here.", "the_layer_alone_in_rev-vdW-DF2": {"copies_by_their_bonds": {"Si to 1 Ni and 3 Si": 6, "Si to 1 Si": 3}, "contacts_of_bonding_length_between_copies": {"Si–Si": 9}}, "known_errors": ["Against 9 binding energies of H, O and small molecules on Ru, Rh and Ir, derived from measurements, the mean absolute error was 0.33 eV (29% of the mean size) in rev-vdW-DF2, 0.49 (43%) in r²SCAN+rVV10, 0.33 (29%) in optB88-vdW and 0.29 (25%) in RPBE. In rev-vdW-DF2, all of them were too strong. RPBE's error is mostly that of NH₃ and two alkanes, which it binds too weakly or not at all. In rev-vdW-DF2, 7 differences between them of over 0.2 eV (0.61 on average) were 25% off, and 100% had the right sign. So rev-vdW-DF2 missed our pass mark (0.2 eV and 25%, with differences under 50% off and 85% right in sign). Trends between faces are barely tested. No measured case had a halogen, a precursor or a large ligand, or was on Mo or a compound.", "In all 26 whole reactions that were checked against tabulated enthalpies (of metal halides, carbonyls and RuO₄), all four methods put the way from the gaseous precursor to the film too far uphill, by a mean 1.6 to 1.9 eV a molecule (47% to 57% of the mean size). Their spread doesn't show this error, and how it's shared among the steps is unknown.", "That check is of clean faces. Among spectators only two values were checked, water's binding among O on Ru and CO's barrier to burning among O on Rh (with 0.44 of a layer, against the measured 0.5), and the mean absolute error was 0.18 eV (20% of the mean size) in rev-vdW-DF2, 0.33 (37%) in r²SCAN+rVV10, 0.18 (21%) in optB88-vdW and 0.27 (30%) in RPBE. These are too few for a pass.", "A lower arrangement may exist. A fragment that is no step's reactant has seldom had such a start.", "Of 161 random states and tops on covered faces, a search twice as long from another seed found one lower by over 0.1 eV for 29 (18%), by 1.12 eV at most, and only a higher one for 25. It found one for 1 of the 2 that had none.", "In 14 random cases with no spin in the narrower cells, VASP's r²SCAN+rVV10 gave the saddles' heights over their two ends within 0.008 eV of this program's on average (1.0% of their mean size), and 0.04 eV at worst."], "search": "The learned potential PET-MAD relaxed 112 starts, and then 64 changes to the lowest. Another learned potential relaxed the lowest again, with more starts. DFT relaxed 5 of the proposed structures.", "reaction": "Ni(solid) + 3 CH4(g) → Ni(CH2CHCH2)* + 3.5 H2(g)", "its_energy_eV": {"covered": {"rev-vdW-DF2": 1.78, "r²SCAN+rVV10": 1.92, "optB88-vdW": 1.88, "RPBE": 2.82, "range": "1.04 eV, 50% of their mean size (0.14 eV without RPBE)", "signs": "agree"}, "clean": {"rev-vdW-DF2": 1.64, "r²SCAN+rVV10": 1.83, "optB88-vdW": 1.66, "RPBE": 2.46}}, "rise_from_the_clean_face_eV": {"rev-vdW-DF2": 0.14, "r²SCAN+rVV10": 0.1, "optB88-vdW": 0.22, "RPBE": 0.35, "range": "0.25 eV, 123% of their mean size (0.12 eV without RPBE)", "signs": "agree"}, "in_rev-vdW-DF2": {"bonded": "Ni to 3 Ni and 4 Si; C to 1 Si", "bonded_on_the_clean_face": "Ni to 3 Ni and 4 Si; C to 1 Si", "bonds_to_the_slab_Å": {"Ni1–Si(s)": [2.3, 2.32, 2.35, 2.42], "Ni1–Ni(s)": [2.63, 2.63, 2.65], "C2–Si(l)": [1.92]}, "own_bonds_Å": {"C2–H3": 1.11, "C2–H4": 1.1, "Ni1–C5": 2.13, "C2–C5": 1.5, "C5–H6": 1.1, "Ni1–C7": 2.12, "C5–C7": 1.39, "C7–H8": 1.09, "C7–H9": 1.09}, "bader_charge_e": -0.72, "bader_charges_e": {"Ni1": -0.05, "C2": -0.62, "H3": 0.03, "H4": 0.02, "C5": -0.09, "H6": 0.04, "C7": -0.12, "H8": 0.04, "H9": 0.04}, "work_function_eV": {"the_layer_alone": 4.73, "with_it": 4.47}, "structure_Å": "Ni1 0.00 0.00 0.43; C2 1.51 -1.14 2.75; H3 1.91 -0.81 3.73; H4 1.46 -2.24 2.78; C5 0.16 -0.56 2.48; H6 -0.71 -1.21 2.66; C7 -0.07 0.81 2.39; H8 -1.06 1.22 2.54; H9 0.76 1.51 2.51; Si(s) 0.07 -0.05 -1.87; Ni(s) 2.01 -1.15 -0.85; Ni(s) 0.01 2.19 -1.03; Ni(s) -1.84 -1.17 -1.04; Si(s) 0.04 -2.36 -0.10; Si(s) -1.96 1.10 -0.17; Si(s) 1.96 1.13 -0.20; Si(l) 2.89 -0.75 1.47"}, "doubts": ["Some of these results are doubtful; see the notes after them."], "notes_on_the_results": {"doubts": ["Ni(CH2CHCH2)* moves an atom of the slab or the layer by 1.07 Å, so it doesn't simply lie on the face as that was cut."]}, "run_times": ["a search for a fragment's layers with the learned potential PET-MAD (129 atoms): 3,088 s on 16 vCPUs (AMD EPYC).", "anneals by molecular dynamics, and relaxations with a learned potential, and not DFT (117 atoms): 99 s on one shared H100.", "relaxations with a learned potential, and not DFT, 2 runs (117 to 126 atoms): 1 to 25 s each on one shared H100.", "rev-vdW-DF2 relaxation of a slab in our DFT code, 10 runs (117 to 126 atoms): 80 to 751 s each on 16 vCPUs (AMD EPYC, Intel Xeon).", "rev-vdW-DF2 single point on a slab in our DFT code, with a search for lower electronic states, 4 runs (117 to 126 atoms): 23 to 921 s each on 16 vCPUs (AMD EPYC, Intel Xeon).", "a search for a fragment's poses with the learned potential PET-MAD (126 atoms): 888 s on 16 vCPUs (AMD EPYC).", "r²SCAN+rVV10 single point on a slab in our DFT code, with a search for lower electronic states, 2 runs (117 to 126 atoms): 189 to 540 s each on 16 vCPUs (AMD EPYC, Intel Xeon).", "optB88-vdW single point on a slab in our DFT code, with a search for lower electronic states, 2 runs (117 to 126 atoms): 50 to 105 s each on 16 vCPUs (AMD EPYC).", "RPBE single point on a slab in our DFT code, with a search for lower electronic states, 2 runs (117 to 126 atoms): 82 to 133 s each on 16 vCPUs (AMD EPYC, Intel Xeon).", "rev-vdW-DF2 force constants of an adsorbate by finite differences in our DFT code, 2 runs (126 atoms): 893 to 943 s each on 16 vCPUs (AMD EPYC, Intel Xeon)."]}